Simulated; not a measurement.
{"formula": "CsLiBr2", "space_group": "P4/nmm", "property": "Seebeck coefficient against doping and temperature", "of": {"carriers": "electrons"}, "method": {"name": "Boltzmann equation at a constant relaxation time, on HSE06's bands with spin–orbit coupling, as our own script fitted them to its levels and r²SCAN's", "program": "The DFT code and BoltzTraP2 26.3.1", "known_error": "In our only tests with gaps over 1 eV in r²SCAN, on three oxides and TiCoSb, whose gaps reach 2.2 eV, it fell short of all 14 measured coefficients, typically by a third. Our checks add no k-points between the lines that a note describes, so a value can occasionally be off by several times what they show, above all where many bands cross near an edge, as in a supercell."}, "notes": ["Each mass is that of one parabolic band with as many electrons and the same conductivity or Seebeck coefficient.", "The values without an axis are for grains of all orientations side by side.", "While one sign of carrier conducts, the coefficient depends on how the relaxation time changes with energy, and not on its length. The second set of values has scattering in proportion to the density of states, which in doped crystals missed measurements by more, nearly always falling short, and sometimes had the wrong sign.", "The highest power factor is sought among the dopings of 10¹⁷ to 10²¹ per cm³ that give the coefficient the carriers' own sign, and leave the Fermi level within 0.5 eV of the gap.", "Doping only moves the Fermi level in the static crystal's bands, which is crude at 10²¹ per cm³. Phonon drag and polarons are left out, and whether the crystal can be so doped or so heated isn't calculated.", "The remaining notes are on the crystal's structure and ground state.", "The gap of a halide in r²SCAN+rVV10 is typically 25 to 35% too narrow, by our tests."], "caution": "Some of these results are doubtful; see the notes after them.", "structure": {"origin_choice": 2, "cell": {"a": 5.135, "c": 9.798}, "sites": [["Cs", "2c", 0.25, 0.25, 0.2982], ["Li", "2c", 0.25, 0.25, 0.9157], ["Br", "2a", 0.75, 0.25, 0], ["Br", "2c", 0.25, 0.25, 0.6627]], "relaxed_in": "r²SCAN+rVV10", "starting_structure": "a calculated one from the Materials Project"}, "values": {"net_doping_per_cm3": [1e+18, 1e+19, 1e+20, 1e+21], "seebeck_coefficient_microvolt_per_K": {"300 K": [-361, -174, -50, null], "600 K": [-451, -257, -97, null], "900 K": [-505, -310, -135, null]}, "seebeck_coefficient_with_scattering_by_density_of_states_microvolt_per_K": {"300 K": [-317, -136, -30, null], "600 K": [-403, -211, -63, null], "900 K": [-454, -260, -92, null]}, "seebeck_coefficient_by_axis_microvolt_per_K": {"a": {"300 K": [-361, -174, -50, null], "600 K": [-450, -257, -97, null], "900 K": [-506, -310, -136, null]}, "c": {"300 K": [-361, -175, -51, null], "600 K": [-451, -258, -97, null], "900 K": [-505, -309, -134, null]}}, "conductivity_over_relaxation_time_1e18_per_ohm_m_s": {"300 K": [0.078, 0.77, 7.2, null], "600 K": [0.075, 0.75, 7.1, null], "900 K": [0.073, 0.73, 7.0, null]}, "conductivity_over_relaxation_time_by_axis_1e18_per_ohm_m_s": {"a": {"300 K": [0.079, 0.78, 7.2, null], "600 K": [0.076, 0.75, 7.1, null], "900 K": [0.074, 0.73, 7.0, null]}, "c": {"300 K": [0.076, 0.76, 7.1, null], "600 K": [0.074, 0.74, 7.0, null], "900 K": [0.072, 0.72, 6.9, null]}}, "fermi_level_above_the_conduction_band_bottom_eV": {"300 K": [-0.04, 0.03, 0.21, null], "600 K": [-0.14, -0.01, 0.2, null], "900 K": [-0.26, -0.07, 0.18, null]}, "conductivity_mass_in_electron_masses": {"300 K": [0.36, 0.37, 0.39, null], "600 K": [0.37, 0.38, 0.4, null], "900 K": [0.39, 0.39, 0.4, null]}, "seebeck_mass_in_electron_masses": {"300 K": [0.36, 0.36, 0.37, null], "600 K": [0.36, 0.36, 0.37, null], "900 K": [0.37, 0.37, 0.38, null]}, "highest_power_factor_over_relaxation_time_1e10_W_per_m_K2_s": {"300 K": 2.5, "600 K": 6.8, "900 K": 13}, "doping_at_that_power_factor_per_cm3": {"300 K": 2e+19, "600 K": 5e+19, "900 K": 1e+20}, "seebeck_coefficient_at_that_power_factor_microvolt_per_K": {"300 K": -132, "600 K": -132, "900 K": -126}, "gap_of_these_bands_eV": 5.5}, "ground_state": {"method": "r²SCAN+rVV10", "program": "dft", "energy_above_hull_meV_per_atom": 1, "magnetic_order": "none"}, "notes_on_the_results": {"notes": ["The bands are r²SCAN's, corrected by a fit to HSE06's own levels at 54 k-points. Near the edges the fit misses a point that is left out of it by about 2 meV, on average.", "The bands have a gap of 5.50 eV, against a gap of 5.08 eV in r²SCAN with spin–orbit coupling.", "Within 0.3 eV of their bottom, the conduction bands have minima at Γ (one valley).", "The sums count the calculated bands' states within 1.2 eV of the band edges, with BoltzTraP2's limit on the Fermi function's argument (fd._FD_XMAX) set to 60. For the second set, our script finds the mean squared velocity at each energy in bins of 0.005 meV, on up to eight randomly shifted k-meshes.", "BoltzTraP2 interpolated the bands from 329 k-points that symmetry leaves distinct, and misses further points near the edges by about 1 meV. The crystal's lattice planes lie up to 9.8 Å apart, so each k-point near a band edge was put on a line of 12 across the zone, at right angles to those planes. As a check, the sums were repeated with lines of half as many, and with a Fourier series that is smoother from one line to the next, each time with other random shifts. That changes the given tables of Seebeck coefficients and conductivities by 1% or less, with a coefficient's size taken as at least 86 μV/K and at most 500.", "A null Seebeck coefficient at one doping is where the Fermi level would lie over 0.5 eV beyond the gap, which wasn't calculated."]}, "run_times": {"this_property": ["r²SCAN single point, 2 runs (8 atoms): 6 s (75 k-points) and 9 s (150 k-points) on 4 vCPUs (AMD EPYC).", "r²SCAN single point with band energies, 3 runs (8 atoms, 75 k-points): from 7 s (bands at 12 k-points) to 10 s (bands at 43 k-points) on 4 vCPUs (AMD EPYC), summing to 24 s.", "r²SCAN+SOC single point with band energies, 4 runs (8 atoms, 75 k-points): from 6 s (bands at 7 k-points) to 16 s (bands at 117 k-points) on 16 vCPUs (AMD EPYC), summing to 44 s.", "r²SCAN+SOC single point with band energies, 2 runs (8 atoms, 75 k-points): 12 s (bands at 6 k-points) and 13 s (bands at 4 k-points) on 4 vCPUs (AMD EPYC).", "Gaussian-process model of a hybrid's correction to the bands, 3 runs: 1 to 2 s each on 4 vCPUs (Intel Xeon), summing to 5 s.", "HSE06+SOC single point with band energies, 2 runs (8 atoms, 18 k-points, light settings): 52 s (bands at 20 k-points) and 70 s (bands at 28 k-points) on 16 vCPUs (AMD EPYC).", "r²SCAN+SOC single point with band energies (8 atoms, 75 k-points, bands at 128 k-points): 40 s on 16 vCPUs (Intel Xeon).", "BoltzTraP2, band interpolation and Boltzmann transport, 3 runs (8 atoms, 13 bands): from 18 s to 24 s (both of those: 329 irreducible k-points) on 4 vCPUs (AMD EPYC), summing to 63 s.", "BoltzTraP2, band interpolation and search for valleys (8 atoms, 13 bands, 207 irreducible k-points): 3 s on 4 vCPUs (AMD EPYC).", "Together these used 64 vCPU-minutes."]}}